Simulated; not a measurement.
{"formula": "MnAsSe", "space_group": "P2_1/c", "property": "Bader charges", "method": {"name": "r²SCAN, with Bader's analysis of the density", "program": "our DFT code", "known_error": "In our tests on over 100 crystals, our DFT code's and VASP's mean charges of an element differed by 0.01 e in the median, and by about 0.3 e at most, in perchlorates, where our DFT code's match a calculation with all the electrons."}, "notes": ["A Bader charge is not an oxidation state: in a salt it's usually smaller, and in an alloy it also counts how the atoms share the space.", "Our own script averages the atoms' charges, and gives any maximum of the density on a bond between two like atoms of a non-metal or metalloid to those atoms.", "Electrons between the atoms, as in an electride, count as an atom's unless the density has a maximum there.", "The remaining notes are on the crystal's structure and ground state.", "r²SCAN can give a metal moments that are too large, or that the real one lacks, and can choose the wrong order.", "r²SCAN's large moments on Mn made several metals' volumes over 5% too large in our tests."], "caution": "The crystal's structure or ground state is in some doubt; see the notes after the results.", "structure": {"cell": {"a": 7.807, "b": 6.319, "c": 6.411, "beta": 127.32}, "sites": [["Mn", "4e", 0.2488, -0.0008, -0.0022], ["As", "4e", 0.3514, 0.6221, 0.1987], ["Se", "4e", 0.1613, 0.1102, 0.3234]], "relaxed_in": "r²SCAN", "starting_structure": "a calculated one from the Alexandria database"}, "values": {"mean_charges_e": {"Mn": 1.05, "As": -0.34, "Se": -0.71}, "mean_basin_volumes_Å3": {"Mn": 12.3, "As": 24.2, "Se": 26.3}}, "ground_state": {"method": "r²SCAN", "program": "our DFT code", "energy_above_hull_meV_per_atom": 175, "magnetic_order": "ferromagnetic"}, "notes_on_the_results": {"notes": ["The remaining notes are on the crystal's structure and ground state.", "The crystal's relaxation moved far from the starting structure.", "Another structure of this formula, one built by analogy with a form of NiAsSe, in space group P2_13, lies 9 meV per atom below the crystal."]}, "run_times": {"this_property": ["Our DFT code, r²SCAN single point with Bader charges (12 atoms, 360 k-points, spin-polarised): 83 s on 16 vCPUs (AMD EPYC)."]}}